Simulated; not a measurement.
{"series": "Ions by the loss of Cl from SiHCl2X, in the gas", "what_changes": "the ligand X", "about": "These values are gathered from the members' own records, and the series may have further members that aren't given here. A pair of members is compared in the methods that have both. The methods disagree on it if two put it in opposite orders, each by more than any stated margin, and it's otherwise too close to tell if one is within that margin. Signs are counted likewise. A percentage is null where the mean size is within the margin. Agreement between methods doesn't show that they're right.", "quantities": [{"quantity": "the threshold at 0 K of dissociative attachment, with the electron on what is lost, in eV", "methods_and_checks": ["A threshold is the least energy that an electron has to bring for the parts at rest, with no barrier or resonance calculated, and a negative one means that the step gives out energy. Single points in PySCF, in a triple-zeta basis with diffuse functions (quadruple zeta for CCSD(T)), on ωB97X-D3(BJ) structures, with a shared spin–orbit shift and, unless the value is vertical, zero-point energy. A member may never have been made. Each ion has the lowest form that any start reached. Other isomers weren't searched for, and may lie lower. Thresholds of attachment aren't checked against measurements."], "members": [{"member": "e⁻ + SiHMeCl2 → SiHMeCl + Cl⁻ (X = Me)", "ωB97M-V": 1.33, "PBE0-D3(BJ)": 1.21, "r²SCAN-D4": 1.16, "B2GP-PLYP-D3(BJ)": 1.27, "CCSD(T)": 1.31}, {"member": "e⁻ + SiHFCl2 → SiHFCl + Cl⁻ (X = F)", "ωB97M-V": 1.35, "PBE0-D3(BJ)": 1.24, "r²SCAN-D4": 1.19, "B2GP-PLYP-D3(BJ)": 1.29, "CCSD(T)": 1.36}, {"member": "e⁻ + SiHCl2Br → SiHClBr + Cl⁻ (X = Br)", "ωB97M-V": 1.15, "PBE0-D3(BJ)": 1.04, "r²SCAN-D4": 0.97, "B2GP-PLYP-D3(BJ)": 1.09, "CCSD(T)": 1.15}, {"member": "e⁻ + SiHCl2I → SiHClI + Cl⁻ (X = I)", "ωB97M-V": 1.07, "PBE0-D3(BJ)": 0.96, "r²SCAN-D4": 0.9, "B2GP-PLYP-D3(BJ)": 1.01, "CCSD(T)": 1.06}], "agreement": {"margin": 0.05, "all methods": {"on_each_member's_sign": {"agree": 4, "disagree": 0}, "on_each_pair's_order": {"agree": 5, "disagree": 0, "too_close_to_tell": 1}}, "PBE0-D3(BJ) against ωB97M-V": {"on_each_member's_sign": {"agree": 4, "disagree": 0}, "on_each_pair's_order": {"agree": 5, "disagree": 0, "too_close_to_tell": 1}, "mean_difference": -0.113, "mean_absolute_difference_as_percent_of_the_mean_size": 9.2, "mean_absolute_difference_in_changes_between_members_as_percent_of_their_mean_size": 2.9}, "r²SCAN-D4 against ωB97M-V": {"on_each_member's_sign": {"agree": 4, "disagree": 0}, "on_each_pair's_order": {"agree": 5, "disagree": 0, "too_close_to_tell": 1}, "mean_difference": -0.17, "mean_absolute_difference_as_percent_of_the_mean_size": 13.9, "mean_absolute_difference_in_changes_between_members_as_percent_of_their_mean_size": 5.9}, "B2GP-PLYP-D3(BJ) against ωB97M-V": {"on_each_member's_sign": {"agree": 4, "disagree": 0}, "on_each_pair's_order": {"agree": 5, "disagree": 0, "too_close_to_tell": 1}, "mean_difference": -0.06, "mean_absolute_difference_as_percent_of_the_mean_size": 4.9, "mean_absolute_difference_in_changes_between_members_as_percent_of_their_mean_size": 0.0}, "CCSD(T) against ωB97M-V": {"on_each_member's_sign": {"agree": 4, "disagree": 0}, "on_each_pair's_order": {"agree": 5, "disagree": 0, "too_close_to_tell": 1}, "mean_difference": -0.005, "mean_absolute_difference_as_percent_of_the_mean_size": 0.8, "mean_absolute_difference_in_changes_between_members_as_percent_of_their_mean_size": 9.8}}}, {"quantity": "the threshold at 0 K of dissociative ionisation, in eV", "methods_and_checks": ["A threshold is the least energy that an electron has to bring for the parts at rest, with no barrier or resonance calculated, and a negative one means that the step gives out energy. Single points in PySCF, in a triple-zeta basis with diffuse functions (quadruple zeta for CCSD(T)), on ωB97X-D3(BJ) structures, with a shared spin–orbit shift and, unless the value is vertical, zero-point energy. A member may never have been made. Each ion has the lowest form that any start reached. Other isomers weren't searched for, and may lie lower. The check that follows covers only the members that are marked as within it. On 16 measured thresholds of dissociative ionisation (of halomethanes, three hydrides and three carbonyls), ωB97M-V is off by a mean of 0.25 eV (2.1%), which passes the limit of 3% that was set beforehand, as do its trends."], "members": [{"member": "e⁻ + SiHMeCl2 → SiHMeCl⁺ + Cl + 2 e⁻ (X = Me)", "ωB97M-V": 12.02, "PBE0-D3(BJ)": 12.04, "r²SCAN-D4": 12.09, "B2GP-PLYP-D3(BJ)": 11.96, "CCSD(T)": 12.07}, {"member": "e⁻ + SiHFCl2 → SiHFCl⁺ + Cl + 2 e⁻ (X = F)", "ωB97M-V": 12.85, "PBE0-D3(BJ)": 12.9, "r²SCAN-D4": 12.94, "B2GP-PLYP-D3(BJ)": 12.8, "CCSD(T)": 12.89}, {"member": "e⁻ + SiHCl2Br → SiHClBr⁺ + Cl + 2 e⁻ (X = Br)", "ωB97M-V": 12.34, "PBE0-D3(BJ)": 12.36, "r²SCAN-D4": 12.38, "B2GP-PLYP-D3(BJ)": 12.27, "CCSD(T)": 12.36}, {"member": "e⁻ + SiHCl2I → SiHClI⁺ + Cl + 2 e⁻ (X = I)", "ωB97M-V": 12.15, "PBE0-D3(BJ)": 12.14, "r²SCAN-D4": 12.15, "B2GP-PLYP-D3(BJ)": 12.04, "CCSD(T)": 12.12}], "agreement": {"margin": 0.05, "all methods": {"on_each_member's_sign": {"agree": 4, "disagree": 0}, "on_each_pair's_order": {"agree": 5, "disagree": 0, "too_close_to_tell": 1}}, "PBE0-D3(BJ) against ωB97M-V": {"on_each_member's_sign": {"agree": 4, "disagree": 0}, "on_each_pair's_order": {"agree": 6, "disagree": 0}, "mean_difference": 0.02, "mean_absolute_difference_as_percent_of_the_mean_size": 0.2, "mean_absolute_difference_in_changes_between_members_as_percent_of_their_mean_size": 6.7}, "r²SCAN-D4 against ωB97M-V": {"on_each_member's_sign": {"agree": 4, "disagree": 0}, "on_each_pair's_order": {"agree": 6, "disagree": 0}, "mean_difference": 0.05, "mean_absolute_difference_as_percent_of_the_mean_size": 0.4, "mean_absolute_difference_in_changes_between_members_as_percent_of_their_mean_size": 11.2}, "B2GP-PLYP-D3(BJ) against ωB97M-V": {"on_each_member's_sign": {"agree": 4, "disagree": 0}, "on_each_pair's_order": {"agree": 6, "disagree": 0}, "mean_difference": -0.0725, "mean_absolute_difference_as_percent_of_the_mean_size": 0.6, "mean_absolute_difference_in_changes_between_members_as_percent_of_their_mean_size": 7.1}, "CCSD(T) against ωB97M-V": {"on_each_member's_sign": {"agree": 4, "disagree": 0}, "on_each_pair's_order": {"agree": 5, "disagree": 0, "too_close_to_tell": 1}, "mean_difference": 0.02, "mean_absolute_difference_as_percent_of_the_mean_size": 0.3, "mean_absolute_difference_in_changes_between_members_as_percent_of_their_mean_size": 9.7}}}, {"quantity": "the threshold at 0 K of dissociative attachment, with the electron on what remains, in eV", "methods_and_checks": ["A threshold is the least energy that an electron has to bring for the parts at rest, with no barrier or resonance calculated, and a negative one means that the step gives out energy. Single points in PySCF, in a triple-zeta basis with diffuse functions (quadruple zeta for CCSD(T)), on ωB97X-D3(BJ) structures, with a shared spin–orbit shift and, unless the value is vertical, zero-point energy. A member may never have been made. Each ion has the lowest form that any start reached. Other isomers weren't searched for, and may lie lower. Thresholds of attachment aren't checked against measurements."], "members": [{"member": "e⁻ + SiHMeCl2 → SiHMeCl⁻ + Cl (X = Me)", "ωB97M-V": 3.2, "PBE0-D3(BJ)": 3.23, "r²SCAN-D4": 3.28, "B2GP-PLYP-D3(BJ)": 3.24, "CCSD(T)": 3.18}, {"member": "e⁻ + SiHFCl2 → SiHFCl⁻ + Cl (X = F)", "ωB97M-V": 2.78, "PBE0-D3(BJ)": 2.81, "r²SCAN-D4": 2.91, "B2GP-PLYP-D3(BJ)": 2.83, "CCSD(T)": 2.82}, {"member": "e⁻ + SiHCl2Br → SiHClBr⁻ + Cl (X = Br)", "ωB97M-V": 2.19, "PBE0-D3(BJ)": 2.22, "r²SCAN-D4": 2.3, "B2GP-PLYP-D3(BJ)": 2.23, "CCSD(T)": 2.2}, {"member": "e⁻ + SiHCl2I → SiHClI⁻ + Cl (X = I)", "ωB97M-V": 1.98, "PBE0-D3(BJ)": 2.01, "r²SCAN-D4": 2.08, "B2GP-PLYP-D3(BJ)": 2.02, "CCSD(T)": 1.99}], "agreement": {"margin": 0.05, "all methods": {"on_each_member's_sign": {"agree": 4, "disagree": 0}, "on_each_pair's_order": {"agree": 6, "disagree": 0}}, "PBE0-D3(BJ) against ωB97M-V": {"on_each_member's_sign": {"agree": 4, "disagree": 0}, "on_each_pair's_order": {"agree": 6, "disagree": 0}, "mean_difference": 0.03, "mean_absolute_difference_as_percent_of_the_mean_size": 1.2, "mean_absolute_difference_in_changes_between_members_as_percent_of_their_mean_size": 0.0}, "r²SCAN-D4 against ωB97M-V": {"on_each_member's_sign": {"agree": 4, "disagree": 0}, "on_each_pair's_order": {"agree": 6, "disagree": 0}, "mean_difference": 0.105, "mean_absolute_difference_as_percent_of_the_mean_size": 4.1, "mean_absolute_difference_in_changes_between_members_as_percent_of_their_mean_size": 3.8}, "B2GP-PLYP-D3(BJ) against ωB97M-V": {"on_each_member's_sign": {"agree": 4, "disagree": 0}, "on_each_pair's_order": {"agree": 6, "disagree": 0}, "mean_difference": 0.0425, "mean_absolute_difference_as_percent_of_the_mean_size": 1.7, "mean_absolute_difference_in_changes_between_members_as_percent_of_their_mean_size": 0.7}, "CCSD(T) against ωB97M-V": {"on_each_member's_sign": {"agree": 4, "disagree": 0}, "on_each_pair's_order": {"agree": 6, "disagree": 0}, "mean_difference": 0.01, "mean_absolute_difference_as_percent_of_the_mean_size": 0.8, "mean_absolute_difference_in_changes_between_members_as_percent_of_their_mean_size": 4.2}}}]}